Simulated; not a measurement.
{"property": "migration barrier of a dopant or an impurity", "host": "InGaAs2", "host_structure": "ordered zinc-blende", "guest": "Ti", "defect": "interstitial Ti", "charge": 2, "unpaired_electrons": 2, "choice_of_charge": "A rough first look in r²SCAN tried the charges +2, +1 and 0, and set aside 0, for which it had no lowest form that held its carriers. This one was taken as the lowest of the rest over part of the gap. It needn't be the stable one at a given Fermi level.", "definition": "The highest point of the lowest path that was found on which the guest can travel without end in at least one direction, counted from the defect's lowest form (a form is a relaxed local minimum), at a fixed charge and spin. As for diffusion in equilibrium, the path needn't pass through that form, though a guest that starts there has to get out of it first. The guest may take a host atom's site while that atom stays beside it (within 3.3 Å for the lowest form, unless the path has a lower one, and about 4.7 Å on the way, or 0.3 Å more in the larger cell). It leaves out the energy to form the defect, and any trapping at others.", "method": "Plane-wave PAW DFT in our DFT code, on the host's r²SCAN lattice, with the supercell fixed and all atoms free. Forms were relaxed from many starts and joined by climbing-image elastic bands, in r²SCAN at 420 eV, in 64 sites with 2×2×2 k-points. The search then went on from its low forms and hops in 144 sites with one mean-value k-point. In all it took 193 relaxations and 91 bands in r²SCAN. r²SCAN's barrier is from single points on the deciding structures, at 520 eV with 2×2×2 k-points. HSE06's adds to each of those the change from r²SCAN to HSE06 in the 64-site cell, where both relaxed the forms and the bands. HSE06 had no search of its own. The number of unpaired electrons was held, and a path on which it changes could be lower. A charged cell has a uniform background, and no correction, which would nearly cancel in a barrier. There is no zero-point, thermal, spin–orbit or added dispersion term.", "known_errors": "Against measured barriers of interstitials, r²SCAN missed 13 in covalent semiconductors, mostly silicon, by 0.11 eV on average (at worst 0.75 too low); 5 of H, Li and He in TiO₂, SnO₂ and In₂O₃ by 0.42 eV on average (at worst 1.15 too low); and 10 loosely measured ones, most in nitrides, by 0.43 eV on average (at worst 1.15 too low). HSE06 did about as well. None was of a halogen or in HfO₂, ZrO₂ or Al₂O₃, and a measured barrier can include trapping or be along a harder direction. The search can miss a lower form or path. A second one, with other random starts and twice the effort, moved 3 of 97 barriers by over 0.1 eV. VASP, on the same structures, came within 0.02 eV of 18 r²SCAN barriers of closed-shell defects in hosts with a gap, on average, and 0.11 at worst.", "migration_barrier_eV": {"r2SCAN": 0.92, "HSE06": null}, "r2SCAN_barrier_is_for_travel": "within the (0 0 1) plane", "why_null": {"HSE06": "The runs for its lowest form or its highest saddle gave no result."}, "directions": {"about": "These are r²SCAN's as relaxed, and those by extent count from form A. Directions and planes are in the conventional cell, and stand for their equivalents, which together may span more dimensions than one path does. All but the lowest had a lighter search, and so are upper bounds.", "r2SCAN_barriers_by_extent_of_travel_eV": {"within the (0 0 1) plane": 0.92, "in all three dimensions": 1.1}}, "path": {"about": "Structures and energies here are r²SCAN's as relaxed, before the final single points, and energies count from form A. A letter stands for all of a form's copies by symmetry, and a hop may be taken either way. Up to five of the lowest forms are listed, with those on the path. Other atoms than those named may lie well off their sites.", "forms": {"A": {"r2SCAN_energy_eV": 0.0, "is": "Ti between the sites. Nearest to the guest are 2 Ga at 2.68 to 2.76 Å, 5 As at 2.71 to 2.93 Å, 2 In at 2.88 Å and 1 As at 3.16 Å."}, "B": {"r2SCAN_energy_eV": 0.07, "is": "Ti between the sites. Nearest to the guest are 4 As at 2.53 to 2.60 Å, 2 In at 3.04 to 3.15 Å and 4 Ga at 3.05 to 3.06 Å."}, "C": {"r2SCAN_energy_eV": 0.19, "is": "Ti between the sites. Nearest to the guest are 4 As at 2.59 to 2.67 Å, 2 Ga at 3.05 to 3.06 Å and 4 In at 3.05 to 3.14 Å."}, "D": {"r2SCAN_energy_eV": 1.26, "is": "Ti on a site of Ga, with a displaced Ga atom 2.6 Å from it. Nearest to the guest are 4 As at 2.53 to 2.59 Å and 1 Ga at 2.65 Å."}, "E": {"r2SCAN_energy_eV": 1.43, "is": "Ti on a site of In, with a displaced In atom 2.8 Å from it. Nearest to the guest are 4 As at 2.50 to 2.61 Å and 1 In at 2.77 Å."}}, "hops": [{"hop": 1, "between": ["A", "B"], "largest_moves": "Ti by 2.5 Å", "r2SCAN_energies_along_it_eV": [0.0, 0.29, 0.92, 0.59, 0.09, 0.1, 0.07], "is_the_highest": true, "its_moments_or_occupations_change_on_the_way": true}], "a_sequence_of_hops_that_repeats": [1, 1], "at_the_highest_saddle": "Nearest to the guest are 3 As at 2.48 to 2.57 Å, 2 Ga at 2.61 to 2.72 Å and 1 In at 2.85 Å."}, "other_spins_with_energies_over_this_lowest_form": [{"unpaired_electrons": 0, "is_a_closed_shell": true, "lowest_form_eV": {"r2SCAN_in_the_smaller_cell": 0.27}, "top_of_its_path_eV": {"r2SCAN_in_the_smaller_cell": 1.35}}], "r2SCAN_as_relaxed_by_sites_in_the_supercell_eV": {"64": 0.92, "144": 0.93, "64, for the larger cell's form and saddle": 0.93}, "structures": {"about": "The cells are the host's r²SCAN ones. The atoms are those within 4.5 Å of the guest, in Å from it, as r²SCAN relaxed them. The saddle needn't lie beside the lowest form.", "space_group": "P-4m2 (115)", "conventional_cell_ang": [[4.153, 0.0, 0.0], [0.0, 4.153, 0.0], [0.0, 0.0, 5.924]], "supercell_ang": [[12.458, 0.0, 11.847], [0.0, 12.458, 11.847], [0.0, -12.458, 11.847]], "lowest_form": ["Ti 0.00 0.00 0.00", "Ga 0.00 2.27 1.43", "As 0.00 -0.04 2.71", "Ga -0.01 -2.31 1.50", "As 2.02 -2.03 0.01", "In 2.27 0.03 -1.77", "In -2.27 0.02 -1.76", "As -2.04 -2.04 0.01", "As 2.08 2.06 -0.01", "As -2.08 2.06 -0.01", "As 0.00 0.00 -3.16"], "highest_saddle": ["Ti 0.00 0.00 0.00", "As 0.82 -0.12 2.33", "As -1.40 2.03 -0.60", "As -1.29 -2.15 -0.59", "Ga 0.91 2.29 0.86", "Ga 0.92 -2.40 0.91", "In -1.41 -0.03 -2.47", "As 2.88 2.00 -0.59", "In 2.81 -0.10 -2.19", "As 2.88 -2.18 -0.56", "As 0.79 -0.07 -3.86", "As -3.38 -0.07 2.17", "In -1.36 -0.09 3.83", "Ga -3.47 2.00 0.80", "Ga -3.41 -2.14 0.82"]}, "warnings_in_any_run_including_those_set_aside": {"cutoff_below_recommended": "The cutoff of 420 eV is below the recommended 500 eV.", "changed_orbitals": "An atom's p, d or f electrons moved to other orbitals or atoms between two SCF runs.", "neb_electronic_states": "The barrier may be based on energies from two different electronic states.", "neb_end_point": "The first end point is at least 0.037 eV higher than another geometry on the same side of the energy maximum, so the barrier from this end point is underestimated.", "barrier_in_doubt": "The barrier may be inaccurate."}, "run_times": ["a first look at one charge, with several r²SCAN relaxations side by side, in our DFT code (65 atoms): 2,921 s on 16 vCPUs (AMD EPYC).", "a stretch of the search, which is many r²SCAN relaxations and elastic bands, in our DFT code, 7 runs (65 to 145 atoms): 2,347 to 7,310 s each on 32 vCPUs (AMD EPYC).", "r²SCAN single point, in our DFT code, 6 runs (65 atoms): 56 to 218 s each on 16 vCPUs (AMD EPYC).", "a stretch of the search, which is many r²SCAN relaxations and elastic bands, in our DFT code, 7 runs (65 atoms): 2,094 to 6,586 s each on 16 vCPUs (AMD EPYC).", "r²SCAN single point, at the higher cutoff and on the finer mesh, in our DFT code, 5 runs (145 atoms): 738 to 907 s each on 16 vCPUs (AMD EPYC).", "relaxations in r²SCAN and then in HSE06, in our DFT code, 3 runs (65 atoms): 674 to 2,155 s each on 16 vCPUs (AMD EPYC).", "relaxations in r²SCAN and then in HSE06, in our DFT code, 2 runs (65 atoms): 859 to 979 s each on 32 vCPUs (AMD EPYC).", "elastic bands in r²SCAN and then in HSE06, with their ends' relaxations, in our DFT code, 4 runs (65 atoms): 2,812 to 4,271 s each on 32 vCPUs (AMD EPYC, Intel Xeon)."]}